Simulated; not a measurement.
{"formula": "Ca2In5Ga", "space_group": "I4/mmm", "property": "relaxed structure and formation energy", "method": {"name": "r²SCAN", "program": "dft", "known_error": "On alloys and other crystals with few anions or none in our tests, it missed measured formation enthalpies by 0.05 eV per atom and volumes by 1.5% on average. Its competing phases and elements may have used any of our builds. Put on one zero, their energies agreed within 0.13 meV per atom in nine of ten, but about one magnetic run in fifty ended in another state."}, "notes": ["A learned potential took the relaxation's first steps, and DFT finished it. No distortion of lower symmetry was looked for, except any that an order of spins or orbitals brings, so the crystal may be unstable against one.", "The hull is built from a list of measured and predicted phases of these elements, in the same method. Most of those were relaxed by a learned potential and then loosely by DFT, which in a few left the potential's cell as it was.", "The states at the Fermi level are averaged over about 0.1 eV.", "A label such as In1 counts that element's sites, in the structure's order.", "The formation energy is relative to fcc Ca, tetragonal In and α-Ga.", "Our list of phases has no other structure of this formula, so none was compared."], "values": {"formation_energy_eV_per_atom": -0.381, "energy_above_hull_meV_per_atom": 75, "cohesive_energy_eV_per_atom": 2.76, "band_gap_eV": 0.0, "states_at_fermi_level_per_eV_per_atom": 0.38, "unenhanced_sommerfeld_coefficient_mJ_per_K2_per_mol_of_atoms": 0.9, "density_g_per_cm3": 6.06, "volume_Å3_per_atom": 24.8, "magnetic_order": "none", "dimensions_of_bonding": 3, "is_polar": false, "nearest_neighbours_Å": {"Ca–Ga": 3.26, "Ca–In": 3.26, "In–In": 3.26}, "neighbours": {"Ca": "10 In (2 at 3.26 and 8 at 3.28 Å) and 2 Ga at 3.26 Å [cuboctahedron]", "In1": "4 Ca at 3.26 Å and 8 In at 3.28 Å [cuboctahedron]", "In2": "6 In (4 at 3.26 and 2 at 3.28 Å), 4 Ca at 3.28 Å and 2 Ga at 3.28 Å [cuboctahedron]", "Ga": "4 Ca at 3.26 Å and 8 In at 3.28 Å [cuboctahedron]"}, "lowest_mixture_of_other_formulas": [{"formula": "CaIn2", "space_group": "P6_3/mmc", "share_of_atoms": 0.656, "formation_energy_eV_per_atom": -0.594, "structure_is_from": "the Materials Project"}, {"formula": "In", "share_of_atoms": 0.188}, {"formula": "CaGa4", "space_group": "I4/mmm", "share_of_atoms": 0.156, "formation_energy_eV_per_atom": -0.422, "structure_is_from": "the Materials Project"}], "energy_above_that_mixture_meV_per_atom": 75}, "structure": {"cell": {"a": 6.518, "c": 9.34}, "sites": [["Ca", "4c", 0, 0.5, 0], ["In", "2a", 0, 0, 0], ["In", "8f", 0.25, 0.25, 0.25], ["Ga", "2b", 0, 0, 0.5]], "relaxed_in": "r²SCAN", "before_relaxation": {"source": "a calculated one from the Alexandria database", "space_group": "I4mm", "cell": {"a": 6.577, "c": 9.442}, "sites": [["Ca", "4b", 0, 0.5, 0], ["In", "2a", 0, 0, 0.0025], ["In", "8c", 0.2489, 0.2489, 0.75], ["Ga", "2a", 0, 0, 0.4963]]}}, "notes_on_the_results": {"notes": ["The crystal's relaxation began in space group I4mm with 8 atoms in the primitive cell, and ended within 0.03 Å of the higher symmetry of space group I4/mmm.", "No moments survive from a start with parallel spins."]}, "run_times": {"relaxation_and_ground_state": ["The learned potential PET-MAD, first guess at the structure, which DFT may not use (8 atoms): 14 s on 4 vCPUs (AMD EPYC).", "r²SCAN single point, 4 runs (8 atoms): from 12 s (200 k-points, light settings) to 22 s (432 k-points) on 4 vCPUs (AMD EPYC), summing to 67 s.", "r²SCAN relaxation (8 atoms, 200 k-points, 11 steps): 39 s on 4 vCPUs (AMD EPYC).", "r²SCAN relaxation (8 atoms, 432 k-points, 8 steps): 19 s on 16 vCPUs (AMD EPYC).", "r²SCAN single point with band energies (8 atoms, 6×6×6 k-mesh, bands at 106 k-points): 37 s on 4 vCPUs (AMD EPYC).", "Together these used 16 vCPU-minutes."]}}